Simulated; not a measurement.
{"formula": "BiCu3S3", "space_group": "P2_12_12_1", "property": "point defect", "of": {"defect": "Sn on Bi's site"}, "method": {"name": "DD-RSH-CAM supercell at one k-point, with the atoms held where r²SCAN left them after a search in PBEsol, and corrected for its size", "program": "VASP 6.6.1, with our DFT code for the band gap and the permittivities, and pydefect 0.10.1 for the correction", "known_error": "Seventeen donors' levels were 0.19 eV from measured ones on average, but the six deeper than 0.1 eV were 0.4 off and the worst 1.7."}, "notes": ["Charges from +1 to −1 were calculated, in a supercell of 56 atoms whose images lie 10.2 Å apart. There, at one mean-value k-point, away from Γ, VASP relaxed eight defect structures with PBEsol, and then, with r²SCAN, the best at each charge that the defect held. A relaxation stops, often at its first step in the second functional, once it is predicted to gain under 4 meV more in the first or 8 meV in the second, and that gain is counted. One that runs out of steps may have up to 50 meV left. The size correction (after Kumagai and Oba) uses a static permittivity of 12.9 to 15.9 by axis.", "Only the nearest neighbours are listed, so longer bonds may be left out.", "The remaining notes are on the crystal's structure and ground state.", "r²SCAN puts Cu's and Ag's filled d levels too high, so such a compound's gap is typically 0.6 to 1.1 eV too narrow, and can close.", "With spin–orbit coupling a gap in r²SCAN is usually too narrow, so it needn't be nearer the real one than the gap without."], "caution": "Some of these results are doubtful; see the notes after them.", "values": {"host_band_gap_eV": 2.04, "stable_charges": [0, -1], "transition_levels": [{"charges": "0/-1", "above_valence_band_eV": null, "below_conduction_band_eV": null}]}, "structure": {"cell": {"a": 6.659, "b": 7.73, "c": 10.46}, "sites": [["Bi", "4a", 0.1232, 0.1961, 0.263], ["Cu", "4a", 0.0256, 0.5599, 0.5417], ["Cu", "4a", 0.0645, 0.1734, 0.5962], ["Cu", "4a", 0.1282, 0.3637, 0.9145], ["S", "4a", 0.0932, 0.8088, 0.4271], ["S", "4a", 0.1019, 0.8271, 0.0585], ["S", "4a", 0.118, 0.5514, 0.7491]], "relaxed_in": "r²SCAN", "starting_structure": "a measured one from the Crystallography Open Database"}, "ground_state": {"method": "r²SCAN", "program": "our DFT code", "energy_above_hull_meV_per_atom": 12, "magnetic_order": "none"}, "notes_on_the_results": {"notes": ["VASP then ran DD-RSH-CAM on two of the defect's structures and on the perfect cell, with the atoms held. Those are the states that were stable in r²SCAN or might become so, and the hybrid hasn't tested any other charge. The valence-band top is the perfect cell's highest level, moved by r²SCAN's step from its k-point to the true top, and the gap of 2.0 eV is DD-RSH-CAM's by our DFT code. These values leave out spin–orbit coupling, which narrows the ground state's gap by 0.38 eV. DD-RSH-CAM's share of exact exchange falls from 100% at short range to 10% at long range, which is the inverse of the crystal's electronic permittivity, and is half way between at 0.4 Å. In our tests DD-RSH-CAM gives Cu₂O its measured gap, but makes those of CuCl, CuBr and CuI 0.5 to 0.8 eV too wide.", "A carrier is widely spread in the hybrid. In so small a cell its exchange with itself and the size correction then make its level too deep, so that isn't settled. In our tests such acceptors came out 0.15 to 0.35 eV deeper than measured.", "As the Fermi level rises through the gap, the defect's charge goes from 0 to −1. (0/−1) isn't settled, and came out 0.50 eV above the valence-band top and 1.54 eV below the conduction-band bottom. No positive state was found to be stable in the gap.", "Counting from the valence-band top, the study from r²SCAN's energies, in HSE06's gap of 1.7 eV, has (0/−1) shallow, about 0.072 eV from the valence-band top by a hydrogen-like model.", "At a charge of −1, it has 3 S at 2.62 Å, where Bi had 3 S at 2.60 Å. At a charge of 0, with one unpaired electron and 40% of the atoms' spin on one Sn, two S and one Cu, it has 3 S at 2.63 Å, where Bi had 3 S at 2.60 Å.", "At a charge of 0, DD-RSH-CAM leaves a force of 0.9 eV/Å, net of any in the perfect cell, on an atom, so that state might gain up to some tenths of an eV by relaxing. At a charge of 0 a carrier has a wide orbital, which in so small a cell gains up to 0.18 eV too much by exchange with itself, so it may be bound that much less.", "The remaining notes are on the crystal's structure and ground state.", "The ground state's band edges weren't searched for again with spin–orbit coupling, so its gap with that may be too wide."]}, "run_times": {"this_property": ["Our DFT code, r²SCAN DFPT permittivity and Born charges with their ground state (28 atoms, 54 k-points, further k-points of its own for the field's response): 5.7 min on 16 vCPUs (Intel Xeon).", "Our DFT code, RPA@r²SCAN dielectric matrix at one q-point with its ground state (28 atoms, 2 k-points, 2,246 empty bands, 100 eV screening cutoff): 1.7 min on 16 vCPUs (AMD EPYC).", "Our DFT code, DD-RSH-CAM single point (28 atoms, 36 k-points): 6.9 min on 32 vCPUs (Intel Xeon).", "Our DFT code, DD-RSH-CAM's screened stand-in single point with band energies (28 atoms, 36 k-points, bands at 4 k-points): 12 min on 32 vCPUs (Intel Xeon).", "Our DFT code, r²SCAN single point (28 atoms, 24 k-points): 42 s on 4 vCPUs (AMD EPYC).", "Our DFT code, HSE06 single point with band energies (28 atoms, 36 k-points, bands at 4 k-points): 11 min on 32 vCPUs (Intel Xeon).", "Our DFT code, r²SCAN single point with band energies (28 atoms, 54 k-points, bands at 4 k-points): 18 s on 16 vCPUs (Intel Xeon).", "Our DFT code, r²SCAN DFPT Γ-point phonons, permittivity and Born charges with their ground state (28 atoms, 54 k-points, further k-points of its own for the field's response): 6.0 min on 16 vCPUs (AMD EPYC).", "pydefect, finite-size charge corrections, 8 runs: 2 to 3 s each on 4 vCPUs (AMD EPYC), summing to 18 s.", "Its runs, timed or not, include those on the perfect crystal, and the semilocal search for the defect's structures."]}}